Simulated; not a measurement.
{"material": "P6/mmm LaCu₂(0001) on P-6m2 LiPd(0001)", "family": "joints between two conductors", "design": {"substrate": "LiPd", "film": "LaCu2", "fit": 1}, "method": "One abrupt interface between two stoichiometric slabs in vacuum, at 0 K, with the film strained to the substrate. Indices are on the axes of each space group's standard setting. Each crystal was relaxed beforehand in r²SCAN+rVV10 in VASP. The learned potential PET-MAD ranked its faces and endings, and with D3 chose the arrangement, and but for magnetic metals and some other magnets set the film's thinning and inner displacements and each slab's far face, which DFT holds as they are. r²SCAN+rVV10 in our DFT code (PAW, 480 eV, dipole correction) relaxed up to 6 Å on each side of the interface, and the same atoms of each slab alone, for up to three pairs of endings. The values are those of the pair with the highest work of separation less the cost of its two cuts, which is the potential's less what the bare slabs gain in DFT.", "check_against_measurements": {"summary": "The works were compared with published values for 30 pairs. The 6 pairs of solid elements, whose values rest on estimated surface energies, were 0.27 J/m² off (root mean square), but the 24 of a metal on a carbide, nitride or boride, mostly measured as liquid drops and then raised by 28% (the median by which the solid metals' calculated surface energies exceed their liquids' measured surface tensions), were 1.3 J/m² too high on average, and their differences hardly beat predicting none (1.15 against 1.26 J/m²). The work functions of 41 faces, nearly all of elements, were 0.31 eV off, and 0.11 eV too low on average. Works between other compounds, and the distance, are unchecked. About a fifth of the library was added after this comparison: most of its magnets, ordered alloys and semimetals, every crystal of over 24 atoms, and those with Pr, Nd or a noble gas.", "properties": {"work of separation": {"bar": "missed, with an error in a change of 1.18 J/m², against a bar of 0.45 and 1.44 for predicting no change", "least_change_taken_as_resolved": "1.45 J/m²"}, "contact potential": {"bar": "missed, with an error in a change of 0.41 eV, against a bar of 0.30 and 0.82 for predicting no change", "least_change_taken_as_resolved": "0.45 eV"}}}, "warnings": ["Nothing tests how far the two crystals would react in time, or whether this interface could be grown. Other faces, endings or oxygen contents can give very different values."], "substrate": {"formula": "LiPd", "space_group": "P-6m2", "lattice_lengths_A": [2.76, 2.76, 4.127], "face": "(0001)", "cells_in_the_ending": 1, "outer_planes_before_relaxing": "Pd, Li at 2.1 Å", "on_the_relaxed_bare_face": "each element's outermost atom lies at a depth of 0.0 Å for Pd and 2.0 Å for Li", "bare_work_function_eV": 5.26}, "film": {"formula": "LaCu2", "space_group": "P6/mmm", "lattice_lengths_A": [4.283, 4.283, 3.848], "face": "(0001)", "cells_in_the_ending": 1, "outer_planes_before_relaxing": "La, Cu₂ at 1.9 Å", "on_the_relaxed_bare_face": "each element's outermost atom lies at a depth of 0.0 Å for La and 1.7 Å for Cu", "note": "The lattice lengths are the unstrained crystal's, and the bare levels the strained film's.", "bare_work_function_eV": 2.81}, "fit": "3 cells of LaCu₂(0001) on 7 of LiPd(0001), with [01-10] along [5-4-10], in 46.2 Å² and 69 atoms; the film is strained by −1.6% and −1.6% in the plane and +2.7% along its normal", "values": {"work_of_separation_J_per_m2": 3.01, "shortest_distance_across_A": 2.6, "contact_potential_eV": -2.45}, "standard_errors": {}, "definitions": {"work_of_separation_J_per_m2": "The energy to part the interface into two relaxed slabs, with the film still strained.", "shortest_distance_across_A": "The shortest distance between an atom of the substrate and one of the film.", "contact_potential_eV": "The film's work function less the substrate's, on the bare faces that join."}, "search": ["the learned potential PET-MAD, with D3's dispersion, relaxed 32 placings of 4 pairs of endings, and has a work of separation of 3.46 J/m² for this one", "LiPd ends, before relaxing and in one cell of its face, in Pd, Li at 2.1 Å", "LaCu₂ ends, before relaxing and in one cell of its face, in La, Cu₂ at 1.9 Å"], "other_endings": ["in the same DFT with LaCu₂ ending in Cu₂, La at 1.9 Å, which ranks 0.14 J/m² behind: contact potential −0.96 eV and work of separation 2.87 J/m², with a bare work function of 4.30 eV for LaCu₂ and Cu–Pd nearest across (its joined cell's furthest atom, of Pd, moved 0.85 Å)", "in the same DFT with LiPd ending in Li, Pd at 2.1 Å and LaCu₂ ending in Cu₂, La at 1.9 Å, which ranks 0.92 J/m² behind: contact potential +0.55 eV and work of separation 2.07 J/m², with a bare work function of 3.75 eV for LiPd, a bare work function of 4.30 eV for LaCu₂ and Cu–Li nearest across (its joined cell's furthest atom, of Li, moved 0.40 Å)"], "bonding": "shortest distance across 2.60 Å (La–Pd, the film's atom first); contacts within 1.17 times their covalent radii and 0.7 Å of both atoms' shortest: La–Pd 15.2 per nm² at 2.60–2.87 Å", "structure": {"cell_A": [[-1.38, 7.171, 0.0], [-5.52, -4.781, 0.0], [0.0, 0.0, 35.84]], "symbols": "Li Pd Li Pd Li Pd Li Pd Li Pd Li Pd Li Pd Li Pd Li Pd Li Pd Li Pd Li Pd Li Pd Li Pd Li Pd Li Pd Li Pd Li Pd Li Pd Li Pd Li Pd Cu Cu La Cu Cu La Cu Cu La Cu Cu La Cu Cu La Cu Cu La Cu Cu La Cu Cu La Cu Cu La", "substrate_atoms": 42, "positions_from_the_learned_potential_A": [[-4.14, -2.4, 6.92], [-4.14, -0.8, 8.83], [-4.14, -2.39, 10.88], [-4.14, -0.8, 12.91], [-4.14, -2.5, 14.87], [-4.15, -0.79, 16.64], [-5.52, -0.01, 6.92], [-5.52, 1.59, 8.83], [-5.52, -0.0, 10.88], [-5.52, 1.61, 12.9], [-5.6, 0.06, 14.85], [-5.46, 1.59, 17.02], [-2.76, -0.01, 6.92], [-2.76, 1.59, 8.83], [-2.76, -0.0, 10.88], [-2.75, 1.6, 12.9], [-2.68, 0.04, 14.84], [-2.74, 1.54, 17.0], [-4.14, 2.38, 6.92], [-4.14, 3.98, 8.83], [-4.14, 2.39, 10.88], [-4.13, 3.98, 12.9], [-4.11, 2.35, 14.95], [-4.19, 3.99, 17.09], [-1.38, 7.16, 6.92], [-5.52, -3.19, 8.83], [-6.9, 2.39, 10.88], [-5.53, -3.19, 12.91], [-0.01, 0.01, 14.99], [-5.53, -3.14, 17.11], [-1.38, 2.38, 6.92], [-1.38, 3.98, 8.83], [-1.38, 2.39, 10.88], [-1.39, 3.98, 12.9], [-1.33, 2.44, 14.98], [-1.34, 4.04, 17.09], [-2.76, 4.77, 6.92], [-1.38, -0.8, 8.83], [-2.76, 4.78, 10.88], [-1.36, -0.81, 12.91], [-2.81, 4.78, 14.98], [-1.42, -0.83, 17.04], [-4.54, 1.42, 28.92], [-6.39, -0.17, 28.92], [-6.84, 2.22, 27.1], [-4.55, 1.42, 25.13], [-6.39, -0.17, 25.13], [-6.86, 2.21, 23.22], [-4.54, 1.41, 21.28], [-6.38, -0.18, 21.29], [-6.85, 2.21, 19.33], [-5.92, -2.56, 28.92], [-2.24, 0.63, 28.92], [-2.7, 3.02, 27.1], [-5.93, -2.56, 25.13], [-2.25, 0.62, 25.13], [-2.72, 3.01, 23.22], [-5.93, -2.56, 21.29], [-2.25, 0.61, 21.28], [-2.71, 3.01, 19.33], [-3.16, 5.41, 28.92], [-5.01, 3.82, 28.92], [-4.08, -0.97, 27.1], [-3.17, 5.4, 25.13], [-5.01, 3.81, 25.13], [-4.1, -0.98, 23.2], [-3.18, 5.39, 21.29], [-5.02, 3.81, 21.29], [-4.09, -1.0, 19.25]], "relaxed_positions_A": [[-4.14, -2.4, 6.92], [-4.14, -0.8, 8.83], [-4.14, -2.39, 10.88], [-4.14, -0.8, 12.92], [-4.14, -2.47, 14.92], [-4.14, -0.79, 16.77], [-5.52, -0.01, 6.92], [-5.52, 1.59, 8.83], [-5.52, -0.0, 10.88], [-5.52, 1.61, 12.92], [-5.59, 0.04, 14.9], [-5.46, 1.58, 17.06], [-2.76, -0.01, 6.92], [-2.76, 1.59, 8.83], [-2.76, -0.0, 10.88], [-2.76, 1.6, 12.91], [-2.7, 0.02, 14.89], [-2.73, 1.54, 17.04], [-4.14, 2.38, 6.92], [-4.14, 3.98, 8.83], [-4.14, 2.39, 10.88], [-4.14, 3.99, 12.92], [-4.12, 2.37, 14.98], [-4.18, 3.99, 17.11], [-1.38, 7.16, 6.92], [-5.52, -3.19, 8.83], [-6.9, 2.39, 10.88], [-5.53, -3.19, 12.92], [-0.01, 0.01, 15.03], [-5.53, -3.14, 17.14], [-1.38, 2.38, 6.92], [-1.38, 3.98, 8.83], [-1.38, 2.39, 10.88], [-1.39, 3.99, 12.92], [-1.35, 2.43, 15.01], [-1.35, 4.03, 17.1], [-2.76, 4.77, 6.92], [-1.38, -0.8, 8.83], [-2.76, 4.78, 10.88], [-1.37, -0.8, 12.92], [-2.8, 4.77, 15.01], [-1.42, -0.83, 17.08], [-4.54, 1.42, 29.03], [-6.38, -0.17, 29.03], [-6.84, 2.21, 27.21], [-4.55, 1.41, 25.24], [-6.39, -0.18, 25.24], [-6.85, 2.21, 23.3], [-4.55, 1.41, 21.33], [-6.39, -0.18, 21.34], [-6.85, 2.21, 19.36], [-5.92, -2.56, 29.03], [-2.24, 0.62, 29.03], [-2.7, 3.01, 27.21], [-5.93, -2.57, 25.24], [-2.25, 0.62, 25.24], [-2.71, 3.0, 23.3], [-5.93, -2.57, 21.34], [-2.25, 0.61, 21.34], [-2.71, 3.01, 19.36], [-3.16, 5.4, 29.03], [-5.0, 3.81, 29.03], [-4.08, -0.97, 27.21], [-3.17, 5.4, 25.24], [-5.01, 3.81, 25.24], [-4.09, -0.98, 23.31], [-3.17, 5.4, 21.34], [-5.01, 3.8, 21.34], [-4.08, -0.99, 19.36]], "largest_force_eV_per_A": 0.028}, "run_times": ["structure search with the learned potential PET-MAD and D3 (69 atoms): 82 s on 16 vCPUs (AMD EPYC).", "r²SCAN+rVV10 relaxation of a slab in our DFT code, 3 runs (42 to 69 atoms): 70 to 248 s each on 16 vCPUs (AMD EPYC, Intel Xeon).", "r²SCAN+rVV10 single point of a slab in our DFT code, 3 runs (42 to 69 atoms): 39 to 147 s each on 16 vCPUs (AMD EPYC, Intel Xeon).", "r²SCAN+rVV10 relaxation of a slab in our DFT code, 4 runs (27 to 69 atoms): 124 to 1,129 s each on 16 vCPUs (AMD EPYC).", "r²SCAN+rVV10 single point of a slab in our DFT code, 4 runs (27 to 69 atoms): 151 to 803 s each on 16 vCPUs (AMD EPYC, Intel Xeon)."]}